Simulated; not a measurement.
{"material": "amorphous Al₀.₆Ti₀.₄O₁.₇ on GaN", "family": "amorphous insulators on GaN and silicon carbide", "design": {"channel": "GaN", "host": "Al", "guest": "Ti", "share": 0.4, "nitrogen": 0}, "what": "one periodic stack of amorphous Al₀.₆Ti₀.₄O₁.₇ and GaN(0001), with two interfaces", "formula": "Al26Ga120Ti17H18N120O82", "method": "Quenched from the melt with the learned potential PET-MAD, and partly relaxed in r²SCAN with the channel's inner planes held. The barriers use this stack's line-up, HSE06 edges for the channel, and dielectric-dependent PBE0 edges for the vibrating glass. The channel is two mirrored halves, whose backs are capped with hydrogen and face each other across a gap.", "check_against_measurements": {"summary": "Barriers for holes were compared with 18 photoemission values from three groups, mostly of simple oxides on GaN. A change of insulator within one group's values was 0.63 eV off, against 1.03 eV for predicting no change, but among the metal oxides alone it was hardly better than predicting no change. Barriers for electrons failed the same check (1.6 eV off, no better than no change), and oxynitrides, the interface's own dipole and the other properties are unchecked.", "properties": {"barrier for holes": {"bar": "missed, with an error in a change of 0.63 eV, where 0.5 was allowed and predicting no change gives 1.03", "least_change_taken_as_resolved": "0.65 eV"}}, "failed": {"barrier for electrons": "an error in a change of 1.63 eV, against a bar of 0.50 and 1.60 for predicting no change"}}, "known_limit": "Against 12 measured cases on GaN and SiC, ten of this method's conduction edges were within about 0.8 eV, as often high as low. MgO's was about 3 eV too low, and that of an oxide of Al and Ti 1.5 eV too high. So a change in the barrier for electrons between insulators was no better than predicting none.", "caveats": ["By our own rule, a cell is partly crystallised if its cations' strongest Bragg peak is over half a perfect crystal's. Glassy ones have 0.15 to 0.4 of it, and some lie between.", "The hybrid's gaps of these glasses can miss those of real films by about 2 eV either way. Silica's is 9.9 eV against a measured 8.9 (Afanas'ev and Stesmans, 2000), and MgO's barriers on GaN are 2.3 eV for holes and 0.1 for electrons, against a measured 1.2 and 2.8 (Supardan and colleagues, 2019)."], "why_null": "On GaN, this method put the conduction edge about 3 eV too low for MgO, and 1.5 eV too high for an oxide of Al and Ti, so it gives no barrier for electrons for insulators like those.", "against_photoemission": "This very pair wasn't compared. In the check's Al₀.₆₄Ti₀.₃₆O₁.₆₈ on GaN, the insulator's conduction edge over the channel's valence edge is 1.55 eV above one group's measured value, and the barrier for holes is 0.66 eV above one group's measured value. This design may miss by another amount.", "quench_ps": 13.8, "partly_crystallised": false, "strongest_bragg_peak_of_the_cations": 0.388, "barriers_ev": {"electrons": null, "holes": 1.143}, "r2scan_gap_at_one_k_point_ev": 1.911, "largest_force_left_ev_angstrom": 0.111, "structure_from_learned_potential": {"lattice_angstrom": [[9.567, 5.524, 0.0], [-9.567, 5.524, 0.0], [0.0, 0.0, 45.278]], "sites_fractional": [["Ga", 0.0025, 0.5028, 0.6203], ["Ga", 0.1644, 0.8272, 0.6191], ["Ga", 0.0032, 0.9984, 0.6202], ["Ga", 0.1719, 0.3352, 0.6205], ["Ga", 0.3335, 0.6635, 0.6198], ["Ga", 0.3325, 0.161, 0.6183], ["Ga", 0.4996, 0.4956, 0.6196], ["Ga", 0.6702, 0.8384, 0.6206], ["Ga", 0.5033, 0.0012, 0.6182], ["Ga", 0.6671, 0.3329, 0.6185], ["Ga", 0.8307, 0.6653, 0.6194], ["Ga", 0.8366, 0.1738, 0.6205], ["N", 0.1684, 0.6643, 0.605], ["N", 0.3331, 0.9947, 0.6052], ["N", 0.166, 0.1659, 0.6056], ["N", 0.3364, 0.4992, 0.6051], ["N", 0.5012, 0.8313, 0.6061], ["N", 0.4991, 0.3285, 0.6046], ["N", 0.6643, 0.6678, 0.6061], ["N", 0.8378, 0.0054, 0.6064], ["N", 0.6697, 0.1686, 0.6044], ["N", 0.8351, 0.502, 0.6052], ["N", 0.9981, 0.8303, 0.6049], ["N", 0.0051, 0.3366, 0.6064], ["Ga", 0.1668, 0.6661, 0.5623], ["Ga", 0.3332, 0.9991, 0.5622], ["Ga", 0.1661, 0.1667, 0.5626], ["Ga", 0.3337, 0.4998, 0.5624], ["Ga", 0.5002, 0.8324, 0.5627], ["Ga", 0.5, 0.3327, 0.562], ["Ga", 0.6662, 0.6669, 0.5627], ["Ga", 0.8342, 0.0011, 0.563], ["Ga", 0.6675, 0.1672, 0.562], ["Ga", 0.834, 0.5007, 0.5623], ["Ga", 0.9996, 0.8329, 0.5623], ["Ga", 0.0009, 0.3338, 0.563], ["N", 0.0, 0.5, 0.5482], ["N", 0.1667, 0.8333, 0.5482], ["N", 0.0, 0.0, 0.5482], ["N", 0.1667, 0.3333, 0.5482], ["N", 0.3333, 0.6667, 0.5482], ["N", 0.3333, 0.1667, 0.5482], ["N", 0.5, 0.5, 0.5482], ["N", 0.6667, 0.8333, 0.5482], ["N", 0.5, 0.0, 0.5482], ["N", 0.6667, 0.3333, 0.5482], ["N", 0.8333, 0.6667, 0.5482], ["N", 0.8333, 0.1667, 0.5482], ["Ga", 0.0, 0.5, 0.505], ["Ga", 0.1667, 0.8333, 0.505], ["Ga", 0.0, 0.0, 0.505], ["Ga", 0.1667, 0.3333, 0.505], ["Ga", 0.3333, 0.6667, 0.505], ["Ga", 0.3333, 0.1667, 0.505], ["Ga", 0.5, 0.5, 0.505], ["Ga", 0.6667, 0.8333, 0.505], ["Ga", 0.5, 0.0, 0.505], ["Ga", 0.6667, 0.3333, 0.505], ["Ga", 0.8333, 0.6667, 0.505], ["Ga", 0.8333, 0.1667, 0.505], ["N", 0.1667, 0.6667, 0.4908], ["N", 0.3333, 1.0, 0.4908], ["N", 0.1667, 0.1667, 0.4908], ["N", 0.3333, 0.5, 0.4908], ["N", 0.5, 0.8333, 0.4908], ["N", 0.5, 0.3333, 0.4908], ["N", 0.6667, 0.6667, 0.4908], ["N", 0.8333, 1.0, 0.4908], ["N", 0.6667, 0.1667, 0.4908], ["N", 0.8333, 0.5, 0.4908], ["N", 0.0, 0.8333, 0.4908], ["N", 1.0, 0.3333, 0.4908], ["Ga", 0.1667, 0.6667, 0.4476], ["Ga", 0.3333, 1.0, 0.4476], ["Ga", 0.1667, 0.1667, 0.4476], ["Ga", 0.3333, 0.5, 0.4476], ["Ga", 0.5, 0.8333, 0.4476], ["Ga", 0.5, 0.3333, 0.4476], ["Ga", 0.6667, 0.6667, 0.4476], ["Ga", 0.8333, 1.0, 0.4476], ["Ga", 0.6667, 0.1667, 0.4476], ["Ga", 0.8333, 0.5, 0.4476], ["Ga", 0.0, 0.8333, 0.4476], ["Ga", 1.0, 0.3333, 0.4476], ["N", 0.0, 0.5, 0.4335], ["N", 0.1667, 0.8333, 0.4335], ["N", 0.0, 0.0, 0.4335], ["N", 0.1667, 0.3333, 0.4335], ["N", 0.3333, 0.6667, 0.4335], ["N", 0.3333, 0.1667, 0.4335], ["N", 0.5, 0.5, 0.4335], ["N", 0.6667, 0.8333, 0.4335], ["N", 0.5, 0.0, 0.4335], ["N", 0.6667, 0.3333, 0.4335], ["N", 0.8333, 0.6667, 0.4335], ["N", 0.8333, 0.1667, 0.4335], ["Ga", 0.0, 0.5, 0.3902], ["Ga", 0.1667, 0.8333, 0.3902], ["Ga", 0.0, 0.0, 0.3902], ["Ga", 0.1667, 0.3333, 0.3902], ["Ga", 0.3333, 0.6667, 0.3902], ["Ga", 0.3333, 0.1667, 0.3902], ["Ga", 0.5, 0.5, 0.3902], ["Ga", 0.6667, 0.8333, 0.3902], ["Ga", 0.5, 0.0, 0.3902], ["Ga", 0.6667, 0.3333, 0.3902], ["Ga", 0.8333, 0.6667, 0.3902], ["Ga", 0.8333, 0.1667, 0.3902], ["N", 0.1667, 0.6667, 0.3761], ["N", 0.3333, 1.0, 0.3761], ["N", 0.1667, 0.1667, 0.3761], ["N", 0.3333, 0.5, 0.3761], ["N", 0.5, 0.8333, 0.3761], ["N", 0.5, 0.3333, 0.3761], ["N", 0.6667, 0.6667, 0.3761], ["N", 0.8333, 1.0, 0.3761], ["N", 0.6667, 0.1667, 0.3761], ["N", 0.8333, 0.5, 0.3761], ["N", 0.0, 0.8333, 0.3761], ["N", 1.0, 0.3333, 0.3761], ["H", 0.3333, 1.0, 0.3536], ["H", 0.1667, 0.1667, 0.3536], ["H", 0.3333, 0.5, 0.3536], ["H", 0.5, 0.8333, 0.3536], ["H", 0.6667, 0.6667, 0.3536], ["H", 0.6667, 0.1667, 0.3536], ["H", 0.8333, 0.5, 0.3536], ["H", 0.0, 0.8333, 0.3536], ["H", 1.0, 0.3333, 0.3536], ["Ga", 0.9951, 0.4993, 0.0001], ["Ga", 0.1651, 0.8372, 0.9993], ["Ga", 0.9948, 0.9976, 0.0006], ["Ga", 0.1696, 0.3391, 0.0001], ["Ga", 0.3337, 0.6663, 0.0016], ["Ga", 0.3374, 0.1722, 0.0011], ["Ga", 0.4958, 0.4993, 0.0006], ["Ga", 0.6643, 0.8367, 0.0012], ["Ga", 0.4963, 0.0012, 0.0026], ["Ga", 0.6673, 0.3349, 0.0016], ["Ga", 0.8407, 0.6693, 0.9986], ["Ga", 0.8349, 0.1669, 0.002], ["N", 0.1649, 0.6684, 0.0123], ["N", 0.3303, 0.0021, 0.0153], ["N", 0.165, 0.1677, 0.0122], ["N", 0.3329, 0.5016, 0.0158], ["N", 0.4978, 0.8344, 0.0156], ["N", 0.5018, 0.337, 0.0156], ["N", 0.6684, 0.6683, 0.0115], ["N", 0.8316, 0.9996, 0.0156], ["N", 0.6669, 0.1667, 0.014], ["N", 0.8324, 0.5015, 0.0152], ["N", 0.0009, 0.8363, 0.0148], ["N", 0.0011, 0.3352, 0.0149], ["Ga", 0.1662, 0.6671, 0.0568], ["Ga", 0.3323, 1.0, 0.0578], ["Ga", 0.1664, 0.1668, 0.0568], ["Ga", 0.3333, 0.4999, 0.0581], ["Ga", 0.4999, 0.8333, 0.0582], ["Ga", 0.5004, 0.3339, 0.058], ["Ga", 0.6675, 0.6666, 0.0565], ["Ga", 0.8334, 0.9998, 0.0581], ["Ga", 0.6669, 0.1669, 0.0577], ["Ga", 0.8335, 0.5006, 0.0577], ["Ga", 0.0002, 0.8334, 0.0575], ["Ga", 0.0006, 0.334, 0.0576], ["N", 0.0, 0.5, 0.0715], ["N", 0.1667, 0.8333, 0.0715], ["N", 0.0, 0.0, 0.0715], ["N", 0.1667, 0.3333, 0.0715], ["N", 0.3333, 0.6667, 0.0715], ["N", 0.3333, 0.1667, 0.0715], ["N", 0.5, 0.5, 0.0715], ["N", 0.6667, 0.8333, 0.0715], ["N", 0.5, 0.0, 0.0715], ["N", 0.6667, 0.3333, 0.0715], ["N", 0.8333, 0.6667, 0.0715], ["N", 0.8333, 0.1667, 0.0715], ["Ga", 0.0, 0.5, 0.1147], ["Ga", 0.1667, 0.8333, 0.1147], ["Ga", 0.0, 0.0, 0.1147], ["Ga", 0.1667, 0.3333, 0.1147], ["Ga", 0.3333, 0.6667, 0.1147], ["Ga", 0.3333, 0.1667, 0.1147], ["Ga", 0.5, 0.5, 0.1147], ["Ga", 0.6667, 0.8333, 0.1147], ["Ga", 0.5, 0.0, 0.1147], ["Ga", 0.6667, 0.3333, 0.1147], ["Ga", 0.8333, 0.6667, 0.1147], ["Ga", 0.8333, 0.1667, 0.1147], ["N", 0.1667, 0.6667, 0.1289], ["N", 0.3333, 1.0, 0.1289], ["N", 0.1667, 0.1667, 0.1289], ["N", 0.3333, 0.5, 0.1289], ["N", 0.5, 0.8333, 0.1289], ["N", 0.5, 0.3333, 0.1289], ["N", 0.6667, 0.6667, 0.1289], ["N", 0.8333, 1.0, 0.1289], ["N", 0.6667, 0.1667, 0.1289], ["N", 0.8333, 0.5, 0.1289], ["N", 0.0, 0.8333, 0.1289], ["N", 1.0, 0.3333, 0.1289], ["Ga", 0.1667, 0.6667, 0.1721], ["Ga", 0.3333, 1.0, 0.1721], ["Ga", 0.1667, 0.1667, 0.1721], ["Ga", 0.3333, 0.5, 0.1721], ["Ga", 0.5, 0.8333, 0.1721], ["Ga", 0.5, 0.3333, 0.1721], ["Ga", 0.6667, 0.6667, 0.1721], ["Ga", 0.8333, 1.0, 0.1721], ["Ga", 0.6667, 0.1667, 0.1721], ["Ga", 0.8333, 0.5, 0.1721], ["Ga", 0.0, 0.8333, 0.1721], ["Ga", 1.0, 0.3333, 0.1721], ["N", 0.0, 0.5, 0.1862], ["N", 0.1667, 0.8333, 0.1862], ["N", 0.0, 0.0, 0.1862], ["N", 0.1667, 0.3333, 0.1862], ["N", 0.3333, 0.6667, 0.1862], ["N", 0.3333, 0.1667, 0.1862], ["N", 0.5, 0.5, 0.1862], ["N", 0.6667, 0.8333, 0.1862], ["N", 0.5, 0.0, 0.1862], ["N", 0.6667, 0.3333, 0.1862], ["N", 0.8333, 0.6667, 0.1862], ["N", 0.8333, 0.1667, 0.1862], ["Ga", 0.0, 0.5, 0.2294], ["Ga", 0.1667, 0.8333, 0.2294], ["Ga", 0.0, 0.0, 0.2294], ["Ga", 0.1667, 0.3333, 0.2294], ["Ga", 0.3333, 0.6667, 0.2294], ["Ga", 0.3333, 0.1667, 0.2294], ["Ga", 0.5, 0.5, 0.2294], ["Ga", 0.6667, 0.8333, 0.2294], ["Ga", 0.5, 0.0, 0.2294], ["Ga", 0.6667, 0.3333, 0.2294], ["Ga", 0.8333, 0.6667, 0.2294], ["Ga", 0.8333, 0.1667, 0.2294], ["N", 0.1667, 0.6667, 0.2436], ["N", 0.3333, 1.0, 0.2436], ["N", 0.1667, 0.1667, 0.2436], ["N", 0.3333, 0.5, 0.2436], ["N", 0.5, 0.8333, 0.2436], ["N", 0.5, 0.3333, 0.2436], ["N", 0.6667, 0.6667, 0.2436], ["N", 0.8333, 1.0, 0.2436], ["N", 0.6667, 0.1667, 0.2436], ["N", 0.8333, 0.5, 0.2436], ["N", 0.0, 0.8333, 0.2436], ["N", 1.0, 0.3333, 0.2436], ["H", 0.3333, 1.0, 0.2661], ["H", 0.1667, 0.1667, 0.2661], ["H", 0.3333, 0.5, 0.2661], ["H", 0.5, 0.8333, 0.2661], ["H", 0.6667, 0.6667, 0.2661], ["H", 0.6667, 0.1667, 0.2661], ["H", 0.8333, 0.5, 0.2661], ["H", 0.0, 0.8333, 0.2661], ["H", 1.0, 0.3333, 0.2661], ["O", 0.0031, 0.9611, 0.6605], ["O", 0.4932, 0.1147, 0.7472], ["O", 0.2764, 0.1135, 0.8535], ["O", 0.6605, 0.1437, 0.8952], ["O", 0.0218, 0.2894, 0.8021], ["Ti", 0.8826, 0.7116, 0.8653], ["O", 0.617, 0.5858, 0.7104], ["Al", 0.341, 0.0216, 0.9448], ["O", 0.3384, 0.9789, 0.7008], ["O", 0.0442, 0.8179, 0.7044], ["O", 0.0518, 0.0346, 0.8093], ["O", 0.9757, 0.2785, 0.9099], ["Al", 0.5766, 0.5185, 0.8974], ["Ti", 0.7596, 0.9422, 0.8675], ["O", 0.5442, 0.0109, 0.6576], ["O", 0.954, 0.4509, 0.9606], ["O", 0.4519, 0.8212, 0.8069], ["Al", 0.4931, 0.1458, 0.7072], ["O", 0.8001, 0.2987, 0.7632], ["O", 0.7011, 0.5822, 0.8695], ["O", 0.3292, 0.4279, 0.7096], ["O", 0.1668, 0.9827, 0.7529], ["Ti", 0.6662, 0.4863, 0.6849], ["O", 0.6565, 0.8845, 0.9613], ["O", 0.7116, 0.8689, 0.815], ["O", 0.2663, 0.2574, 0.7986], ["O", 0.4579, 0.9711, 0.9622], ["O", 0.3822, 0.1826, 0.9612], ["O", 0.4992, 0.4736, 0.7639], ["O", 0.8385, 0.4243, 0.9052], ["Al", 0.8336, 0.3547, 0.6794], ["Al", 0.4038, 0.6858, 0.8913], ["Al", 0.1328, 0.3856, 0.8878], ["O", 0.5565, 0.9196, 0.7101], ["Al", 0.4841, 0.0069, 0.889], ["O", 0.9945, 0.5058, 0.6612], ["O", 0.1435, 0.8103, 0.6591], ["Al", 0.3638, 0.8285, 0.7112], ["Ti", 0.8343, 0.2636, 0.8834], ["O", 0.4816, 0.5982, 0.9106], ["Ti", 0.9493, 0.3853, 0.7855], ["O", 0.8821, 0.8871, 0.8553], ["Al", 0.3235, 0.9846, 0.7598], ["O", 0.1409, 0.0324, 0.9167], ["Al", 0.5131, 0.3512, 0.9438], ["O", 0.0631, 0.1956, 0.7507], ["Al", 0.8405, 0.8332, 0.6756], ["O", 0.9542, 0.7052, 0.7626], ["O", 0.209, 0.2829, 0.8847], ["Ti", 0.2326, 0.5169, 0.6895], ["Al", 0.1712, 0.9713, 0.6803], ["O", 0.6911, 0.3545, 0.6586], ["Ti", 0.0432, 0.2023, 0.7128], ["O", 0.4949, 0.3034, 0.7013], ["Al", 0.672, 0.1516, 0.7461], ["Ti", 0.3347, 0.2997, 0.6815], ["O", 0.6883, 0.0189, 0.7644], ["Al", 0.1198, 0.6026, 0.8516], ["O", 0.4527, 0.5616, 0.8221], ["O", 0.7903, 0.962, 0.9067], ["O", 0.0386, 0.4247, 0.8623], ["O", 0.5958, 0.7593, 0.7557], ["Al", 0.8795, 0.8827, 0.8121], ["O", 0.2392, 0.533, 0.9105], ["O", 0.6812, 0.1957, 0.7063], ["O", 0.3183, 0.6382, 0.6599], ["Ti", 0.2795, 0.1691, 0.8904], ["Al", 0.2306, 0.6344, 0.7487], ["O", 0.3029, 0.1323, 0.6585], ["Al", 0.9986, 0.3299, 0.9468], ["O", 0.1721, 0.7272, 0.8197], ["O", 0.179, 0.8855, 0.959], ["O", 0.4978, 0.4498, 0.6589], ["O", 0.3022, 0.5389, 0.7686], ["O", 0.3815, 0.0598, 0.9082], ["Al", 0.3397, 0.514, 0.9404], ["O", 0.7143, 0.8797, 0.6617], ["O", 0.8468, 0.0735, 0.7119], ["Ti", 0.3722, 0.4537, 0.7908], ["O", 0.9102, 0.7392, 0.8186], ["Al", 0.8193, 0.9983, 0.9437], ["O", 0.4248, 0.9537, 0.8543], ["O", 0.8772, 0.9112, 0.7677], ["O", 0.3785, 0.672, 0.9616], ["O", 0.1688, 0.6573, 0.7077], ["Ti", 0.9942, 0.8537, 0.7415], ["Al", 0.2345, 0.097, 0.8164], ["Ti", 0.7617, 0.9163, 0.7395], ["O", 0.663, 0.3459, 0.9611], ["O", 0.2083, 0.3512, 0.661], ["O", 0.3045, 0.6531, 0.8576], ["O", 0.8319, 0.8352, 0.7144], ["Al", 0.4897, 0.842, 0.9471], ["O", 0.0147, 0.6634, 0.8667], ["Al", 0.4643, 0.7141, 0.8352], ["O", 0.9115, 0.4855, 0.8136], ["Ti", 0.0005, 0.659, 0.7983], ["O", 0.4471, 0.8462, 0.9104], ["O", 0.1697, 0.1391, 0.7009], ["Ti", 0.8177, 0.4978, 0.9378], ["Ti", 0.6788, 0.0241, 0.6811], ["O", 0.3673, 0.6584, 0.7193], ["O", 0.8728, 0.1628, 0.9616], ["O", 0.7968, 0.6656, 0.6607], ["Al", 0.031, 0.6599, 0.6859], ["O", 0.4393, 0.449, 0.9618], ["O", 0.0737, 0.5575, 0.7692], ["Ti", 0.0204, 0.8719, 0.9349], ["O", 0.567, 0.7897, 0.8669], ["O", 0.9181, 0.7655, 0.906], ["Al", 0.0826, 0.1841, 0.7884], ["O", 0.8396, 0.5078, 0.6998], ["Ti", 0.484, 0.5779, 0.7342], ["Al", 0.6041, 0.8686, 0.7865], ["O", 0.6662, 0.5204, 0.9297], ["O", 0.3155, 0.0039, 0.8], ["O", 0.9094, 0.674, 0.961], ["O", 0.1696, 0.3794, 0.9599], ["O", 0.0557, 0.3719, 0.7058], ["O", 0.8257, 0.1265, 0.8579], ["O", 0.8321, 0.2028, 0.6613], ["Al", 0.3419, 0.8841, 0.822], ["O", 0.9363, 0.9503, 0.9605], ["O", 0.4544, 0.3327, 0.9057], ["O", 0.3166, 0.8238, 0.7512]]}, "structure_after_r2scan": {"lattice_angstrom": [[9.567, 5.524, 0.0], [-9.567, 5.524, 0.0], [0.0, 0.0, 45.278]], "sites_fractional": [["Ga", 0.0025, 0.5027, 0.6201], ["Ga", 0.1644, 0.8273, 0.619], ["Ga", 0.0028, 0.9981, 0.6202], ["Ga", 0.1722, 0.3352, 0.6203], ["Ga", 0.3338, 0.6634, 0.6197], ["Ga", 0.3323, 0.1611, 0.6183], ["Ga", 0.4997, 0.4955, 0.6195], ["Ga", 0.67, 0.8382, 0.6207], ["Ga", 0.5035, 0.0013, 0.6179], ["Ga", 0.667, 0.3332, 0.6181], ["Ga", 0.831, 0.6655, 0.6194], ["Ga", 0.8363, 0.1735, 0.6205], ["N", 0.1687, 0.6644, 0.605], ["N", 0.3331, 0.9948, 0.6052], ["N", 0.166, 0.1657, 0.6056], ["N", 0.3367, 0.4994, 0.605], ["N", 0.5015, 0.8313, 0.606], ["N", 0.4987, 0.3284, 0.6045], ["N", 0.6645, 0.668, 0.6061], ["N", 0.8374, 0.0052, 0.6065], ["N", 0.67, 0.169, 0.6043], ["N", 0.8353, 0.5024, 0.6051], ["N", 0.9982, 0.8304, 0.6048], ["N", 0.0051, 0.3364, 0.6064], ["Ga", 0.1668, 0.6662, 0.5624], ["Ga", 0.3332, 0.9991, 0.5622], ["Ga", 0.166, 0.1667, 0.5626], ["Ga", 0.3338, 0.4998, 0.5624], ["Ga", 0.5003, 0.8324, 0.5627], ["Ga", 0.4999, 0.3327, 0.562], ["Ga", 0.6662, 0.667, 0.5628], ["Ga", 0.8343, 0.0012, 0.5631], ["Ga", 0.6676, 0.1674, 0.562], ["Ga", 0.8341, 0.5009, 0.5624], ["Ga", 0.9995, 0.8329, 0.5623], ["Ga", 0.0009, 0.3338, 0.563], ["N", 0.0, 0.5, 0.5482], ["N", 0.1667, 0.8333, 0.5482], ["N", 0.0, 0.0, 0.5482], ["N", 0.1667, 0.3333, 0.5482], ["N", 0.3333, 0.6667, 0.5482], ["N", 0.3333, 0.1667, 0.5482], ["N", 0.5, 0.5, 0.5482], ["N", 0.6667, 0.8333, 0.5482], ["N", 0.5, 0.0, 0.5482], ["N", 0.6667, 0.3333, 0.5482], ["N", 0.8333, 0.6667, 0.5482], ["N", 0.8333, 0.1667, 0.5482], ["Ga", 0.0, 0.5, 0.505], ["Ga", 0.1667, 0.8333, 0.505], ["Ga", 0.0, 0.0, 0.505], ["Ga", 0.1667, 0.3333, 0.505], ["Ga", 0.3333, 0.6667, 0.505], ["Ga", 0.3333, 0.1667, 0.505], ["Ga", 0.5, 0.5, 0.505], ["Ga", 0.6667, 0.8333, 0.505], ["Ga", 0.5, 0.0, 0.505], ["Ga", 0.6667, 0.3333, 0.505], ["Ga", 0.8333, 0.6667, 0.505], ["Ga", 0.8333, 0.1667, 0.505], ["N", 0.1667, 0.6667, 0.4908], ["N", 0.3333, 1.0, 0.4908], ["N", 0.1667, 0.1667, 0.4908], ["N", 0.3333, 0.5, 0.4908], ["N", 0.5, 0.8333, 0.4908], ["N", 0.5, 0.3333, 0.4908], ["N", 0.6667, 0.6667, 0.4908], ["N", 0.8333, 1.0, 0.4908], ["N", 0.6667, 0.1667, 0.4908], ["N", 0.8333, 0.5, 0.4908], ["N", 0.0, 0.8333, 0.4908], ["N", 1.0, 0.3333, 0.4908], ["Ga", 0.1667, 0.6667, 0.4476], ["Ga", 0.3333, 1.0, 0.4476], ["Ga", 0.1667, 0.1667, 0.4476], ["Ga", 0.3333, 0.5, 0.4476], ["Ga", 0.5, 0.8333, 0.4476], ["Ga", 0.5, 0.3333, 0.4476], ["Ga", 0.6667, 0.6667, 0.4476], ["Ga", 0.8333, 1.0, 0.4476], ["Ga", 0.6667, 0.1667, 0.4476], ["Ga", 0.8333, 0.5, 0.4476], ["Ga", 0.0, 0.8333, 0.4476], ["Ga", 1.0, 0.3333, 0.4476], ["N", 0.0, 0.5, 0.4335], ["N", 0.1667, 0.8333, 0.4335], ["N", 0.0, 0.0, 0.4335], ["N", 0.1667, 0.3333, 0.4335], ["N", 0.3333, 0.6667, 0.4335], ["N", 0.3333, 0.1667, 0.4335], ["N", 0.5, 0.5, 0.4335], ["N", 0.6667, 0.8333, 0.4335], ["N", 0.5, 0.0, 0.4335], ["N", 0.6667, 0.3333, 0.4335], ["N", 0.8333, 0.6667, 0.4335], ["N", 0.8333, 0.1667, 0.4335], ["Ga", 0.0, 0.5, 0.3902], ["Ga", 0.1667, 0.8333, 0.3902], ["Ga", 0.0, 0.0, 0.3902], ["Ga", 0.1667, 0.3333, 0.3902], ["Ga", 0.3333, 0.6667, 0.3902], ["Ga", 0.3333, 0.1667, 0.3902], ["Ga", 0.5, 0.5, 0.3902], ["Ga", 0.6667, 0.8333, 0.3902], ["Ga", 0.5, 0.0, 0.3902], ["Ga", 0.6667, 0.3333, 0.3902], ["Ga", 0.8333, 0.6667, 0.3902], ["Ga", 0.8333, 0.1667, 0.3902], ["N", 0.1667, 0.6667, 0.3761], ["N", 0.3333, 1.0, 0.3761], ["N", 0.1667, 0.1667, 0.3761], ["N", 0.3333, 0.5, 0.3761], ["N", 0.5, 0.8333, 0.3761], ["N", 0.5, 0.3333, 0.3761], ["N", 0.6667, 0.6667, 0.3761], ["N", 0.8333, 1.0, 0.3761], ["N", 0.6667, 0.1667, 0.3761], ["N", 0.8333, 0.5, 0.3761], ["N", 0.0, 0.8333, 0.3761], ["N", 1.0, 0.3333, 0.3761], ["H", 0.3333, 1.0, 0.3536], ["H", 0.1667, 0.1667, 0.3536], ["H", 0.3333, 0.5, 0.3536], ["H", 0.5, 0.8333, 0.3536], ["H", 0.6667, 0.6667, 0.3536], ["H", 0.6667, 0.1667, 0.3536], ["H", 0.8333, 0.5, 0.3536], ["H", 0.0, 0.8333, 0.3536], ["H", 1.0, 0.3333, 0.3536], ["Ga", 0.994, 0.4979, 0.9996], ["Ga", 0.1641, 0.8362, 0.9989], ["Ga", 0.9936, 0.9962, 0.0001], ["Ga", 0.1681, 0.3378, 0.9998], ["Ga", 0.3331, 0.6652, 0.0013], ["Ga", 0.3366, 0.1709, 0.0006], ["Ga", 0.4943, 0.4975, 0.0002], ["Ga", 0.6638, 0.8356, 0.0008], ["Ga", 0.4956, 0.9998, 0.0023], ["Ga", 0.6665, 0.3341, 0.0012], ["Ga", 0.8401, 0.6682, 0.9984], ["Ga", 0.834, 0.1656, 0.0016], ["N", 0.1643, 0.6674, 0.0121], ["N", 0.3298, 0.0011, 0.0151], ["N", 0.1642, 0.1666, 0.012], ["N", 0.3317, 0.5004, 0.0156], ["N", 0.4975, 0.8333, 0.0154], ["N", 0.5008, 0.3357, 0.0154], ["N", 0.6675, 0.6671, 0.0114], ["N", 0.831, 0.9985, 0.0153], ["N", 0.6662, 0.1657, 0.0138], ["N", 0.8318, 0.5004, 0.015], ["N", 0.0004, 0.8355, 0.0146], ["N", 1.0, 0.334, 0.0147], ["Ga", 0.166, 0.667, 0.0566], ["Ga", 0.3322, 0.9999, 0.0576], ["Ga", 0.1662, 0.1667, 0.0566], ["Ga", 0.3331, 0.4998, 0.0579], ["Ga", 0.4998, 0.8333, 0.058], ["Ga", 0.5003, 0.3338, 0.0578], ["Ga", 0.6673, 0.6664, 0.0563], ["Ga", 0.8333, 0.9998, 0.0579], ["Ga", 0.6668, 0.1669, 0.0575], ["Ga", 0.8334, 0.5004, 0.0575], ["Ga", 0.0002, 0.8335, 0.0573], ["Ga", 0.0005, 0.3339, 0.0574], ["N", 0.0, 0.5, 0.0715], ["N", 0.1667, 0.8333, 0.0715], ["N", 0.0, 0.0, 0.0715], ["N", 0.1667, 0.3333, 0.0715], ["N", 0.3333, 0.6667, 0.0715], ["N", 0.3333, 0.1667, 0.0715], ["N", 0.5, 0.5, 0.0715], ["N", 0.6667, 0.8333, 0.0715], ["N", 0.5, 0.0, 0.0715], ["N", 0.6667, 0.3333, 0.0715], ["N", 0.8333, 0.6667, 0.0715], ["N", 0.8333, 0.1667, 0.0715], ["Ga", 0.0, 0.5, 0.1147], ["Ga", 0.1667, 0.8333, 0.1147], ["Ga", 0.0, 0.0, 0.1147], ["Ga", 0.1667, 0.3333, 0.1147], ["Ga", 0.3333, 0.6667, 0.1147], ["Ga", 0.3333, 0.1667, 0.1147], ["Ga", 0.5, 0.5, 0.1147], ["Ga", 0.6667, 0.8333, 0.1147], ["Ga", 0.5, 0.0, 0.1147], ["Ga", 0.6667, 0.3333, 0.1147], ["Ga", 0.8333, 0.6667, 0.1147], ["Ga", 0.8333, 0.1667, 0.1147], ["N", 0.1667, 0.6667, 0.1289], ["N", 0.3333, 1.0, 0.1289], ["N", 0.1667, 0.1667, 0.1289], ["N", 0.3333, 0.5, 0.1289], ["N", 0.5, 0.8333, 0.1289], ["N", 0.5, 0.3333, 0.1289], ["N", 0.6667, 0.6667, 0.1289], ["N", 0.8333, 1.0, 0.1289], ["N", 0.6667, 0.1667, 0.1289], ["N", 0.8333, 0.5, 0.1289], ["N", 0.0, 0.8333, 0.1289], ["N", 1.0, 0.3333, 0.1289], ["Ga", 0.1667, 0.6667, 0.1721], ["Ga", 0.3333, 1.0, 0.1721], ["Ga", 0.1667, 0.1667, 0.1721], ["Ga", 0.3333, 0.5, 0.1721], ["Ga", 0.5, 0.8333, 0.1721], ["Ga", 0.5, 0.3333, 0.1721], ["Ga", 0.6667, 0.6667, 0.1721], ["Ga", 0.8333, 1.0, 0.1721], ["Ga", 0.6667, 0.1667, 0.1721], ["Ga", 0.8333, 0.5, 0.1721], ["Ga", 0.0, 0.8333, 0.1721], ["Ga", 1.0, 0.3333, 0.1721], ["N", 0.0, 0.5, 0.1862], ["N", 0.1667, 0.8333, 0.1862], ["N", 0.0, 0.0, 0.1862], ["N", 0.1667, 0.3333, 0.1862], ["N", 0.3333, 0.6667, 0.1862], ["N", 0.3333, 0.1667, 0.1862], ["N", 0.5, 0.5, 0.1862], ["N", 0.6667, 0.8333, 0.1862], ["N", 0.5, 0.0, 0.1862], ["N", 0.6667, 0.3333, 0.1862], ["N", 0.8333, 0.6667, 0.1862], ["N", 0.8333, 0.1667, 0.1862], ["Ga", 0.0, 0.5, 0.2294], ["Ga", 0.1667, 0.8333, 0.2294], ["Ga", 0.0, 0.0, 0.2294], ["Ga", 0.1667, 0.3333, 0.2294], ["Ga", 0.3333, 0.6667, 0.2294], ["Ga", 0.3333, 0.1667, 0.2294], ["Ga", 0.5, 0.5, 0.2294], ["Ga", 0.6667, 0.8333, 0.2294], ["Ga", 0.5, 0.0, 0.2294], ["Ga", 0.6667, 0.3333, 0.2294], ["Ga", 0.8333, 0.6667, 0.2294], ["Ga", 0.8333, 0.1667, 0.2294], ["N", 0.1667, 0.6667, 0.2436], ["N", 0.3333, 1.0, 0.2436], ["N", 0.1667, 0.1667, 0.2436], ["N", 0.3333, 0.5, 0.2436], ["N", 0.5, 0.8333, 0.2436], ["N", 0.5, 0.3333, 0.2436], ["N", 0.6667, 0.6667, 0.2436], ["N", 0.8333, 1.0, 0.2436], ["N", 0.6667, 0.1667, 0.2436], ["N", 0.8333, 0.5, 0.2436], ["N", 0.0, 0.8333, 0.2436], ["N", 1.0, 0.3333, 0.2436], ["H", 0.3333, 1.0, 0.2661], ["H", 0.1667, 0.1667, 0.2661], ["H", 0.3333, 0.5, 0.2661], ["H", 0.5, 0.8333, 0.2661], ["H", 0.6667, 0.6667, 0.2661], ["H", 0.6667, 0.1667, 0.2661], ["H", 0.8333, 0.5, 0.2661], ["H", 0.0, 0.8333, 0.2661], ["H", 1.0, 0.3333, 0.2661], ["O", 0.0022, 0.9605, 0.6605], ["O", 0.4936, 0.1141, 0.7472], ["O", 0.2819, 0.1166, 0.8535], ["O", 0.6555, 0.1386, 0.8942], ["O", 0.0213, 0.2888, 0.8023], ["Ti", 0.8791, 0.708, 0.8647], ["O", 0.6177, 0.5908, 0.7093], ["Al", 0.3401, 0.0186, 0.9446], ["O", 0.3366, 0.9798, 0.7008], ["O", 0.0441, 0.8167, 0.7045], ["O", 0.0552, 0.0367, 0.8102], ["O", 0.9731, 0.2753, 0.9095], ["Al", 0.5749, 0.5155, 0.8971], ["Ti", 0.7563, 0.9385, 0.8667], ["O", 0.544, 0.0104, 0.6572], ["O", 0.9524, 0.4498, 0.9601], ["O", 0.4508, 0.8165, 0.8067], ["Al", 0.492, 0.1454, 0.7075], ["O", 0.8032, 0.2988, 0.7617], ["O", 0.6973, 0.578, 0.8688], ["O", 0.3344, 0.4312, 0.7094], ["O", 0.167, 0.9813, 0.7529], ["Ti", 0.6648, 0.485, 0.685], ["O", 0.6551, 0.8809, 0.9608], ["O", 0.7179, 0.878, 0.8156], ["O", 0.2698, 0.2563, 0.798], ["O", 0.4574, 0.9685, 0.9619], ["O", 0.3798, 0.1797, 0.9607], ["O", 0.5068, 0.475, 0.7634], ["O", 0.8338, 0.4191, 0.9052], ["Al", 0.8313, 0.3542, 0.6791], ["Al", 0.4016, 0.6814, 0.891], ["Al", 0.1291, 0.383, 0.8875], ["O", 0.5518, 0.9213, 0.71], ["Al", 0.4795, 0.0012, 0.8886], ["O", 0.993, 0.5052, 0.661], ["O", 0.1424, 0.8104, 0.6589], ["Al", 0.3607, 0.8282, 0.7112], ["Ti", 0.8301, 0.258, 0.8828], ["O", 0.4779, 0.593, 0.9103], ["Ti", 0.9489, 0.384, 0.7851], ["O", 0.8817, 0.8849, 0.8559], ["Al", 0.3241, 0.9842, 0.76], ["O", 0.1364, 0.0276, 0.9157], ["Al", 0.5113, 0.3491, 0.9436], ["O", 0.0631, 0.1925, 0.7513], ["Al", 0.8397, 0.8329, 0.6757], ["O", 0.9538, 0.7001, 0.7623], ["O", 0.2049, 0.2796, 0.8845], ["Ti", 0.2358, 0.5191, 0.6898], ["Al", 0.1702, 0.9713, 0.6803], ["O", 0.6908, 0.3558, 0.6582], ["Ti", 0.0423, 0.2006, 0.7133], ["O", 0.4964, 0.304, 0.7012], ["Al", 0.6726, 0.1502, 0.7457], ["Ti", 0.3348, 0.3004, 0.6813], ["O", 0.6882, 0.0187, 0.7645], ["Al", 0.1176, 0.5996, 0.8514], ["O", 0.4589, 0.5615, 0.8218], ["O", 0.7866, 0.9599, 0.9062], ["O", 0.0348, 0.422, 0.8621], ["O", 0.6008, 0.762, 0.7561], ["Al", 0.8827, 0.8853, 0.8123], ["O", 0.2357, 0.5299, 0.9103], ["O", 0.6795, 0.1951, 0.706], ["O", 0.3207, 0.6386, 0.6599], ["Ti", 0.2777, 0.1682, 0.8902], ["Al", 0.2357, 0.6341, 0.7496], ["O", 0.302, 0.1328, 0.6584], ["Al", 0.9953, 0.3274, 0.9463], ["O", 0.1708, 0.7242, 0.8197], ["O", 0.1779, 0.8832, 0.9586], ["O", 0.4985, 0.4499, 0.6588], ["O", 0.3075, 0.5366, 0.7686], ["O", 0.3776, 0.0541, 0.908], ["Al", 0.3364, 0.5105, 0.9401], ["O", 0.714, 0.8799, 0.6619], ["O", 0.845, 0.074, 0.7125], ["Ti", 0.38, 0.4526, 0.7904], ["O", 0.9088, 0.7388, 0.8187], ["Al", 0.8174, 0.9962, 0.9431], ["O", 0.4213, 0.9476, 0.854], ["O", 0.8807, 0.9083, 0.7688], ["O", 0.3766, 0.6694, 0.9612], ["O", 0.1717, 0.6593, 0.7069], ["Ti", 0.9954, 0.8516, 0.7417], ["Al", 0.2379, 0.0978, 0.8164], ["Ti", 0.7675, 0.9184, 0.7406], ["O", 0.6604, 0.344, 0.9607], ["O", 0.211, 0.3512, 0.6606], ["O", 0.3012, 0.6459, 0.8574], ["O", 0.8363, 0.8396, 0.7147], ["Al", 0.4885, 0.839, 0.9468], ["O", 0.0121, 0.661, 0.866], ["Al", 0.4595, 0.7078, 0.835], ["O", 0.9068, 0.4829, 0.8128], ["Ti", 0.9978, 0.6571, 0.7983], ["O", 0.445, 0.8419, 0.9101], ["O", 0.1689, 0.1403, 0.7008], ["Ti", 0.8161, 0.4965, 0.9374], ["Ti", 0.6763, 0.0234, 0.6811], ["O", 0.3687, 0.6593, 0.7201], ["O", 0.8688, 0.1605, 0.9611], ["O", 0.7977, 0.6665, 0.6607], ["Al", 0.0315, 0.6598, 0.6857], ["O", 0.437, 0.4464, 0.9615], ["O", 0.0773, 0.5547, 0.7694], ["Ti", 0.0178, 0.8687, 0.9345], ["O", 0.5639, 0.7843, 0.8665], ["O", 0.9147, 0.7604, 0.906], ["Al", 0.0854, 0.186, 0.789], ["O", 0.8386, 0.5075, 0.6996], ["Ti", 0.4869, 0.5793, 0.7342], ["Al", 0.6067, 0.87, 0.787], ["O", 0.6643, 0.5185, 0.9294], ["O", 0.3165, 0.0027, 0.8001], ["O", 0.9067, 0.6736, 0.9608], ["O", 0.1665, 0.3758, 0.9594], ["O", 0.0606, 0.3717, 0.7057], ["O", 0.8264, 0.1249, 0.8575], ["O", 0.8303, 0.2021, 0.6613], ["Al", 0.3405, 0.88, 0.8216], ["O", 0.9365, 0.9514, 0.96], ["O", 0.453, 0.3294, 0.9054], ["O", 0.3155, 0.823, 0.7514]]}, "definitions": "The barrier for holes is the channel's valence edge less the insulator's, and that for electrons is the insulator's conduction edge less the channel's. By our own rule, the glass's valence edge passes over one filled level for every 20 anions, which in oxides usually puts it 0.2 to 0.7 eV under the highest, and with nitrogen can put it further. Its conduction edge passes over up to as many empty levels that are spread over fewer than ten atoms.", "run_times": ["r²SCAN and HSE06 on the channel's crystal (4 atoms): 11 s on 16 vCPUs (Intel Xeon).", "melt, quench and vibrations of the glass with PET-MAD, 6 runs (116 atoms): 2,642 to 3,675 s each on 4 vCPUs (AMD EPYC).", "r²SCAN relaxation of the glass in the DFT code, 6 runs (116 atoms): 158 to 396 s each on 16 vCPUs (AMD EPYC, Intel Xeon).", "levels of the glass in the DFT code, once with HSE06 and twice with dielectric-dependent PBE0, 6 runs (116 atoms): 231 to 496 s each on 16 vCPUs (AMD EPYC, Intel Xeon).", "melt and quench of the insulator on the channel with PET-MAD, 10 runs (293 atoms): 660 to 1,867 s each on 16 vCPUs (AMD EPYC, Intel Xeon).", "r²SCAN relaxation of the stack in the DFT code, 10 runs (383 atoms): 359 to 759 s each on 16 vCPUs (AMD EPYC, Intel Xeon)."]}